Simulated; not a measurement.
{"title": "Electromigration barriers: the Si vacancy on Ni2Si(001)", "crystal": {"formula": "Ni2Si", "structure": "δ phase", "space group": "Pnma (62)", "r²SCAN conventional cell's edges in Å, and its angles": [4.932, 3.698, 7.009, 90.0, 90.0, 90.0]}, "face": "An ideal cut, bare and relaxed, with no search for a reconstruction or segregation. It has Ni and Si outermost. Of this plane's 6 ideal cuts it's the lowest in r²SCAN, at the exact composition. Those cuts are all between whole layers. A face with only part of its top layer wasn't among them, and can be lower.", "method": "Plane-wave PAW DFT, in a periodic slab of 128 atoms, 8.5 Å thick, with its lowest layers held, about 15 Å of vacuum and a dipole correction, at the perfect crystal's lattice at 0 K, with no spin–orbit coupling or zero-point energy. The learned potential PET-MAD proposed the starting structures, and gives none of the values. Structures and vibrations are r²SCAN's, without spin, with 0.25 eV of Gaussian smearing and k-points about 0.25 Å⁻¹ apart. Energies are single points on an interpolated mesh that is twice as fine, extrapolated from 0.15 eV of smearing to none, each with a search for lower electronic and magnetic states at 0.25 Å⁻¹. PBEsol and RPBE take those structures, scaled to their own volumes of the crystal. The smooth cutoff's middle is 480 eV in r²SCAN and 360 eV in the others. In our usual cell, of 96 sites, the defect came too near its own image, so the whole search was repeated in this wider one. The runs below include every cell's, and our tests of size began from the usual cells. The chemical potentials come from a bulk cell of 144 sites. The vibrations of form 2, form 3, the saddle of hop 4 and the saddle of hop 7 were run separately, in 55 minutes on an H100, and aren't among its listed runs.", "lab_check": "This method missed its lab check. The main method differed from 11 measured barriers of a metal's own adatom, on faces of Al, Cu, Ir, Rh and W, by 22% on average (9 too high), and gave no value for 1 more. Our limit for passing is 20%. Vacancies, formation energies and compounds' faces are unchecked.", "our_tests": "In r²SCAN, on pure metals, larger slabs moved 47 defects' easiest barriers on average by 5% of their mean size (0.29 eV at most, and 8 by over 10%), their formation energies by 10% (0.22 eV, and 22), and 39 activation energies by 4% (0.28 eV, and 7). Denser k-points moved barriers and activation energies by under 1% on average, and δD's prefactor by up to twofold. Compounds' faces weren't tested so. A search can miss a lower form or route. ", "about": "As this defect travels it carries 1 Si atom the other way. A migration barrier is the highest saddle of the lowest route found on which the defect advances without end, over the lowest form that has the same atoms, which needn't lie on that route. How much it carries depends on its number too, so the activation energy adds its formation energy, with atoms taken from or given to the bulk. That is an effective energy at 300 °C, with the chemical potentials that the bulk's single defects set at the exact composition. δD is its number per area in equilibrium, with its vibrations' entropy, times its diffusion coefficient and an atom's volume, on a terrace with no steps or thermal expansion. Neither δD nor the activation energy is given where it forms for under 0.15 eV in this slab, since a face with so cheap a defect wouldn't stay as it was cut. Rates are from classical harmonic transition-state theory, with the forms in equilibrium with each other, and are poor for barriers under about 0.15 eV. All methods use r²SCAN's vibrations of all the free atoms, in which any mode under 0.8 THz counts as that, but for a saddle's unstable one. Diffusion is that of a walk on the listed hops. A hop with no prefactor of its own takes that of r²SCAN's limiting one, and a form with no vibrations of its own takes the entropy of r²SCAN's lowest. The walk's count of parallel paths can be threefold off. The temperatures stand for a working chip, an accelerated test and the hottest step in making its wiring, at zero pressure. The current's force isn't calculated here. Lengths are in Å, volumes in Å³, charges in e and moments in μB. Bader charges are rough, and are left out where the program found their basins unstable. In r²SCAN the Si vacancy on (001) rests at 0 K as Si vacancy, Ni vacancy and Ni adatom, which is 0.15 eV lower, and its barrier counts from there.", "search": {"about": "The potential tried hops of near atoms of either element into an empty site, and of two in a chain where one alone fell back. The defect had to stay within about 5 Å across, with at most three further misplaced atoms or empty sites, and no deeper than 1.6 Å. It sought no saddle over 7 eV. r²SCAN screened the likely hops by single points, and refined the lowest routes by climbing-image elastic bands.", "on the potential": {"forms": 68, "elastic bands": 537}, "in r²SCAN": {"single points": 51, "relaxations": 24, "elastic bands": 25}}, "effective formation energy of its lowest form, eV": {"r²SCAN": -0.09, "PBEsol": 0.09}, "supercell": [[7.3951, -9.8632, 0.0], [7.3951, 9.8632, 0.0], [0.0, 0.0, 24.0]], "top layers of the clean face, in r²SCAN": {"Si": {"mean Bader charge": 0.47}, "Ni": {"mean Bader charge": -0.33}}, "forms, with energies over each method's lowest": [{"form": 1, "energy, eV": {"r²SCAN": 0.0, "PBEsol": 0.0, "RPBE": 0.0}, "in r²SCAN": {"parts": [{"part": "Si vacancy", "site's depth under the top": 0.0, "neighbours": {"Ni": "1 at 2.15, 1 at 2.28, 1 at 2.32, 1 at 2.80"}, "neighbours in the perfect cell": {"Ni": "3 at 2.29, 1 at 2.46, 1 at 2.52"}, "neighbours' mean Bader charges": {"Ni": -0.28}}, {"part": "Ni vacancy", "site's depth under the top": 0.3, "neighbours": {"Si": "1 at 2.16, 1 at 2.19, 1 at 2.95", "Ni": "1 at 2.43, 1 at 2.45, 1 at 2.48, 1 at 2.60, 1 at 2.72"}, "neighbours in the perfect cell": {"Si": "2 at 2.25, 1 at 2.46, 1 at 2.52", "Ni": "1 at 2.52, 3 at 2.59"}, "neighbours' mean Bader charges": {"Si": 0.54, "Ni": -0.32}}, {"part": "Ni adatom", "height over the top": 0.2, "straight beneath": "Ni, 6.5 down", "neighbours": {"Si": "1 at 2.18, 1 at 2.20, 1 at 2.23", "Ni": "1 at 2.48, 1 at 2.56"}, "Bader charge": -0.41}], "the parts' distances from each other": [2.46, 4.38, 2.45], "structure": {"elements, in order": "Si24Ni32Si23Ni48", "positions": [[10.1683, -5.9664, 6.5], [0.9244, 1.0348, 8.1031], [8.3195, -6.3626, 10.0044], [6.4708, -1.0348, 6.5], [4.622, -3.8968, 8.1031], [4.622, -1.431, 10.0044], [6.4708, 3.8968, 6.5], [4.622, 1.0348, 8.1031], [4.622, 3.5006, 10.0044], [13.8659, -1.0348, 6.5], [4.622, 5.9664, 8.1031], [12.0171, -1.431, 10.0044], [10.1683, -1.0348, 6.5], [8.3195, -3.8968, 8.1031], [8.3195, -1.431, 10.0044], [10.1683, 3.8968, 6.5], [8.3195, 1.0348, 8.1031], [8.3195, 3.5006, 10.0044], [2.7732, -1.0348, 6.5], [8.3195, 5.9664, 8.1031], [8.3195, 8.4322, 10.0044], [6.4708, -5.9664, 6.5], [12.0171, 1.0348, 8.1031], [12.0171, 3.5006, 10.0044], [2.7732, 1.6238, 6.8815], [8.3195, -6.5554, 7.7216], [10.1683, -5.1409, 8.7452], [2.7732, 2.2565, 9.3623], [6.4708, -3.3078, 6.8815], [4.622, -1.6238, 7.7216], [6.4708, -0.2093, 8.7452], [6.4708, -2.6751, 9.3623], [6.4708, 1.6238, 6.8815], [4.622, 3.3078, 7.7216], [6.4708, 4.7223, 8.7452], [6.4708, 2.2565, 9.3623], [6.4708, 6.5554, 6.8815], [12.0171, -1.6238, 7.7216], [13.8659, -0.2093, 8.7452], [6.4708, 7.1881, 9.3623], [10.1683, -3.3078, 6.8815], [8.3195, -1.6238, 7.7216], [10.1683, -0.2093, 8.7452], [10.1683, -2.6751, 9.3623], [10.1683, 1.6238, 6.8815], [8.3195, 3.3078, 7.7216], [10.1683, 4.7223, 8.7452], [10.1683, 2.2565, 9.3623], [2.7732, -3.3078, 6.8815], [8.3195, 8.2394, 7.7216], [2.7732, -0.2093, 8.7452], [2.7732, -2.6751, 9.3623], [6.4708, -8.2394, 6.8815], [12.0171, 3.3078, 7.7216], [6.4708, -5.1409, 8.7452], [6.4708, -7.6067, 9.3623], [2.7605, 1.4552, 11.6163], [10.067, -5.9006, 13.5672], [6.4729, -3.4426, 11.6436], [6.4532, -0.6519, 13.6716], [4.6764, -3.7202, 15.0553], [6.472, 1.4429, 11.6053], [6.4549, 4.0802, 13.5957], [4.5889, 1.0382, 14.9747], [6.4662, 6.3719, 11.6038], [13.916, -0.9583, 13.5818], [4.605, 5.8119, 15.0149], [10.1472, -3.5, 11.6597], [10.2101, -0.9183, 13.5417], [8.2373, -3.5611, 15.0642], [10.1685, 1.4488, 11.5992], [10.2469, 4.0247, 13.5856], [8.3104, 1.0227, 15.0178], [2.7861, -3.5024, 11.6284], [2.6931, -0.9159, 13.5686], [8.3188, 5.7521, 15.0125], [6.4891, -8.4173, 11.6481], [6.5286, -6.229, 13.4597], [12.01, 0.8766, 15.0003], [0.9178, 0.8706, 10.3884], [10.1541, -5.7713, 11.2355], [8.3345, -7.1273, 12.3393], [0.9318, 0.2178, 12.8165], [-0.8952, 4.9204, 15.2201], [10.1208, -8.1702, 13.8572], [4.6284, -4.0777, 10.4037], [6.4703, -0.8543, 11.2846], [4.5709, -2.2154, 12.2645], [4.7385, -4.6795, 12.9361], [6.4468, -2.8635, 13.8747], [4.5431, -1.396, 14.6954], [4.6199, 0.8589, 10.3714], [6.4726, 4.1012, 11.2453], [4.6295, 2.7098, 12.2232], [4.5803, 0.2728, 12.787], [6.4663, 1.7961, 13.8869], [4.553, 3.3875, 14.6447], [4.6079, 5.7893, 10.3771], [13.8608, -0.848, 11.2438], [12.0076, -2.2478, 12.2493], [4.5662, 5.1754, 12.8088], [6.4432, 6.5797, 13.8988], [12.0465, -1.5871, 14.6807], [8.3178, -4.0729, 10.4188], [10.1755, -0.8342, 11.2275], [8.3603, -2.2012, 12.287], [8.2152, -4.6613, 13.0233], [10.1518, -3.1955, 13.9725], [8.3603, -1.3289, 14.7034], [8.3156, 0.8557, 10.3681], [10.1725, 4.0976, 11.2436], [8.3196, 2.7209, 12.2318], [8.3586, 0.3087, 12.8019], [10.1758, 1.7322, 13.8879], [8.3491, 3.3866, 14.6546], [8.3242, 5.7863, 10.365], [2.7675, -0.8292, 11.2297], [8.3249, 7.6156, 12.2104], [8.3495, 5.1706, 12.7942], [2.807, -3.2556, 13.9302], [8.3112, 8.0317, 14.6373], [12.0318, 0.8632, 10.374], [6.4839, -5.741, 11.2341], [12.0154, 2.6982, 12.2092], [12.0175, 0.2213, 12.7919], [6.5388, -8.4034, 13.9333], [12.0945, 3.1784, 14.6775]]}}}, {"form": 2, "energy, eV": {"r²SCAN": 0.04, "PBEsol": 0.1, "RPBE": 0.06}, "in r²SCAN": {"parts": [{"part": "Si vacancy", "site's depth under the top": 0.0}, {"part": "Si vacancy", "site's depth under the top": 0.0}, {"part": "Si on Ni's site", "site's depth under the top": 0.3}, {"part": "Si on Ni's site", "site's depth under the top": 0.3}, {"part": "Ni on Si's site", "site's depth under the top": 1.4}, {"part": "Ni adatom", "height over the top": 0.29, "straight beneath": "no atom", "neighbours": {"Si": "1 at 2.19, 1 at 2.22, 1 at 2.31, 1 at 2.43", "Ni": "1 at 2.56, 1 at 2.67"}}], "the parts' distances from each other, from an antisite's lattice site": [3.7, 2.46, 4.44, 3.87, 6.28, 4.44, 2.46, 3.87, 3.94, 3.7, 2.25, 5.27, 2.25, 1.96, 3.72], "other atoms far off any site, with that distance": [["Ni", 1.22]], "its vibrations' entropy over form 1's, in k": 1.4, "its share of these defects at 300 °C": 0.59}}, {"form": 3, "energy, eV": {"r²SCAN": 0.15, "PBEsol": 0.04, "RPBE": 0.18}, "in r²SCAN": {"parts": [{"part": "Si vacancy", "site's depth under the top": 0.0}], "its vibrations' entropy over form 1's, in k": 2.6, "its share of these defects at 300 °C": 0.1}}, {"form": 4, "energy, eV": {"r²SCAN": 0.47, "PBEsol": 0.4, "RPBE": 0.54}, "in r²SCAN": {"parts": [{"part": "Si vacancy", "site's depth under the top": 0.0}, {"part": "Si on Ni's site", "site's depth under the top": 0.3}, {"part": "Ni on Si's site", "site's depth under the top": 1.4}], "the parts' distances from each other, from an antisite's lattice site": [2.46, 3.87, 2.25], "other atoms far off any site, with that distance": [["Ni", 0.91], ["Si", 0.64]]}}, {"form": 5, "energy, eV": {"r²SCAN": 0.52, "PBEsol": 0.49, "RPBE": 0.46}, "in r²SCAN": {"parts": [{"part": "Ni vacancy", "site's depth under the top": 1.1}, {"part": "Ni on Si's site", "site's depth under the top": 1.4}], "the parts' distances from each other, from an antisite's lattice site": [2.31], "other atoms far off any site, with that distance": [["Si", 1.36], ["Si", 1.36], ["Ni", 0.76], ["Ni", 0.76]]}}, {"form": 6, "energy, eV": {"r²SCAN": 0.57, "PBEsol": 0.54, "RPBE": 0.5}, "in r²SCAN": {"parts": [{"part": "Ni vacancy", "site's depth under the top": 0.3}, {"part": "Ni on Si's site", "site's depth under the top": 1.4}], "the parts' distances from each other, from an antisite's lattice site": [2.25], "other atoms far off any site, with that distance": [["Ni", 1.65], ["Si", 1.4], ["Si", 1.35], ["Ni", 0.81]]}}, {"form": 7, "energy, eV": {"r²SCAN": 0.79, "PBEsol": 0.79, "RPBE": 0.75}, "in r²SCAN": {"parts": [{"part": "Si vacancy", "site's depth under the top": 0.0}, {"part": "Ni vacancy", "site's depth under the top": 0.3}, {"part": "Si on Ni's site", "site's depth under the top": 0.3}, {"part": "Ni on Si's site", "site's depth under the top": 1.4}, {"part": "Ni adatom", "height over the top": 0.25, "straight beneath": "no atom", "neighbours": {"Si": "1 at 2.17, 1 at 2.22, 1 at 2.37, 1 at 2.47", "Ni": "1 at 2.59, 1 at 2.68"}}], "the parts' distances from each other, from an antisite's lattice site": [4.44, 2.46, 3.87, 3.88, 3.7, 2.25, 5.21, 2.25, 1.89, 3.66], "other atoms far off any site, with that distance": [["Ni", 0.97]]}}, {"form": 8, "energy, eV": {"r²SCAN": 0.98, "PBEsol": 0.93, "RPBE": 0.93}, "in r²SCAN": {"parts": [{"part": "Ni vacancy", "site's depth under the top": 0.3}, {"part": "Ni on Si's site", "site's depth under the top": 1.4}], "the parts' distances from each other, from an antisite's lattice site": [2.25], "other atoms far off any site, with that distance": [["Ni", 1.64], ["Si", 1.16], ["Ni", 1.0], ["Ni", 0.97]]}}, {"form": 9, "energy, eV": {"r²SCAN": 1.08, "PBEsol": 1.03, "RPBE": 1.03}, "in r²SCAN": {"parts": [{"part": "Si vacancy", "site's depth under the top": 0.0}, {"part": "Si on Ni's site", "site's depth under the top": 1.1}, {"part": "Ni on Si's site", "site's depth under the top": 1.4}], "the parts' distances from each other, from an antisite's lattice site": [2.29, 3.87, 2.31], "other atoms far off any site, with that distance": [["Ni", 1.09], ["Si", 1.05], ["Ni", 0.9], ["Ni", 0.66]]}}, {"form": 10, "energy, eV": {"r²SCAN": 1.14, "PBEsol": 1.0, "RPBE": 1.15}, "in r²SCAN": {"parts": [{"part": "Ni vacancy", "site's depth under the top": 0.3}, {"part": "Ni on Si's site", "site's depth under the top": 1.4}], "the parts' distances from each other, from an antisite's lattice site": [2.25], "other atoms far off any site, with that distance": [["Ni", 0.67]]}}, {"form": 11, "energy, eV": {"r²SCAN": 1.24, "PBEsol": 1.07, "RPBE": 1.17}, "in r²SCAN": {"parts": [{"part": "Ni vacancy", "site's depth under the top": 0.3}, {"part": "Ni on Si's site", "site's depth under the top": 0.0}], "the parts' distances from each other, from an antisite's lattice site": [2.52], "other atoms far off any site, with that distance": [["Ni", 0.68]]}}, {"form": 12, "energy, eV": {"r²SCAN": 1.28, "PBEsol": 1.37, "RPBE": 1.18}, "in r²SCAN": {"parts": [{"part": "Si vacancy", "site's depth under the top": 1.4}, {"part": "Ni vacancy", "site's depth under the top": 0.3}, {"part": "Ni adatom", "height over the top": 0.15, "straight beneath": "Ni, 6.4 down", "neighbours": {"Si": "2 at 2.19, 1 at 2.20", "Ni": "1 at 2.50, 1 at 2.55, 1 at 2.64"}}], "the parts' distances from each other": [2.25, 4.33, 3.97], "other atoms far off any site, with that distance": [["Si", 0.7]]}}, {"form": 13, "energy, eV": {"r²SCAN": 1.37, "PBEsol": 1.33, "RPBE": 1.36}, "in r²SCAN": {"parts": [{"part": "Si vacancy", "site's depth under the top": 1.4}]}}, {"form": 14, "energy, eV": {"r²SCAN": 1.4, "PBEsol": 1.35, "RPBE": 1.24}, "in r²SCAN": {"parts": [{"part": "Si vacancy", "site's depth under the top": 0.0}, {"part": "Si vacancy", "site's depth under the top": 0.0}, {"part": "Si adatom", "height over the top": 0.02, "straight beneath": "Ni, 6.3 down", "neighbours": {"Ni": "1 at 2.23, 4 at 2.55", "Si": "1 at 2.37"}}], "the parts' distances from each other": [3.7, 2.03, 2.03], "other atoms far off any site, with that distance": [["Si", 0.63]]}}], "hops, with energies likewise": [{"hop": 1, "from form": 6, "to form": 2, "moves": ["Ni goes 1.85 Å, from off the sites to Ni's site", "Ni goes 1.16 Å, from Ni's site to off the sites", "Si goes 1.09 Å, from off the sites to Ni's site", "Si goes 1.05 Å, from off the sites to Ni's site"], "saddle, eV": {"r²SCAN": 0.68, "PBEsol": 0.66, "RPBE": 0.58}}, {"hop": 2, "from form": 4, "to form": 2, "moves": ["Si goes 2.13 Å, from Si's site to Ni's site", "Ni goes 1.96 Å, from Ni's site to off the sites"], "saddle, eV": {"r²SCAN": 0.75, "PBEsol": 0.76, "RPBE": 0.73}}, {"hop": 3, "from form": 3, "to form": 1, "moves": ["Ni goes 2.29 Å, from Ni's site to off the sites"], "saddle, eV": {"r²SCAN": 0.84, "PBEsol": 0.77, "RPBE": 0.75}}, {"hop": 4, "from form": 4, "to form": 1, "moves": ["Si goes 2.19 Å, from Ni's site to Si's site", "Ni goes 1.0 Å"], "saddle, eV": {"r²SCAN": 0.83, "PBEsol": 0.83, "RPBE": 0.82}, "r²SCAN Vineyard prefactor from form 1, THz": 43.0}, {"hop": 5, "from form": 1, "to form": 2, "moves": ["Si goes 2.21 Å, from Si's site to Ni's site", "Si goes 2.2 Å, from Si's site to Ni's site", "Ni goes 2.16 Å, from Ni's site to off the sites"], "saddle, eV": {"r²SCAN": 0.97, "PBEsol": 0.92, "RPBE": 0.93}, "r²SCAN Vineyard prefactor from form 1, THz": 120.0}, {"hop": 6, "from form": 9, "to form": 7, "moves": ["Ni goes 1.46 Å, from off the sites to Ni's site", "Ni goes 1.24 Å, from Ni's site to off the sites", "Si goes 1.12 Å, from off the sites to Ni's site"], "saddle, eV": {"r²SCAN": 1.08, "PBEsol": 1.04, "RPBE": 1.03}}, {"hop": 7, "from form": 5, "to form": 1, "moves": ["Si goes 2.39 Å, from off the sites to Si's site", "Ni goes 2.32 Å, from Si's site to Ni's site", "Ni goes 1.71 Å, from Ni's site to off the sites", "Si goes 1.29 Å, from off the sites to Si's site", "Ni goes 0.81 Å"], "saddle, eV": {"r²SCAN": 1.07, "PBEsol": 1.17, "RPBE": 0.99}, "r²SCAN Vineyard prefactor from form 1, THz": 6.3}, {"hop": 8, "from form": 4, "to form": 10, "moves": ["Si goes 2.05 Å, from Ni's site to Si's site"], "saddle, eV": {"r²SCAN": 1.16, "PBEsol": 1.02, "RPBE": 1.17}}, {"hop": 9, "from form": 6, "to form": 8, "moves": ["Si goes 1.92 Å, from off the sites to Si's site", "Ni goes 1.8 Å, from Ni's site to off the sites"], "saddle, eV": {"r²SCAN": 1.15, "PBEsol": 1.09, "RPBE": 1.11}}, {"hop": 10, "from form": 10, "to form": 7, "moves": ["Si goes 1.96 Å, from Si's site to Ni's site", "Ni goes 1.94 Å, from Ni's site to off the sites"], "saddle, eV": {"r²SCAN": 1.2, "PBEsol": 1.14, "RPBE": 1.18}}, {"hop": 11, "from form": 5, "to form": 3, "moves": ["Si goes 2.87 Å, from Si's site to Si's site", "Ni goes 2.34 Å, from Si's site to Ni's site", "Si goes 1.5 Å, from off the sites to Si's site", "Si goes 1.41 Å, from off the sites to Si's site"], "saddle, eV": {"r²SCAN": 1.26, "PBEsol": 1.23, "RPBE": 1.12}, "r²SCAN Vineyard prefactor from form 1, THz": 11.0}, {"hop": 12, "from form": 3, "to form": 11, "moves": ["Ni goes 2.11 Å, from Ni's site to Si's site"], "saddle, eV": {"r²SCAN": 1.34, "PBEsol": 1.22, "RPBE": 1.22}}, {"hop": 13, "from form": 8, "to form": 12, "moves": ["Ni goes 1.87 Å, from off the sites to Ni's site", "Ni goes 1.25 Å, from off the sites to Ni's site", "Si goes 1.16 Å, from off the sites to Si's site"], "saddle, eV": {"r²SCAN": 1.31, "PBEsol": 1.36, "RPBE": 1.22}}, {"hop": 14, "from form": 12, "to form": 6, "moves": ["Ni goes 2.05 Å, from Ni's site to Si's site", "Si goes 1.67 Å, from Si's site to off the sites"], "saddle, eV": {"r²SCAN": 1.34, "PBEsol": 1.41, "RPBE": 1.23}}, {"hop": 15, "from form": 3, "to form": 14, "moves": ["Si goes 1.99 Å, from Si's site to off the sites"], "saddle, eV": {"r²SCAN": 1.41, "PBEsol": 1.35, "RPBE": 1.25}}, {"hop": 16, "from form": 13, "to form": 4, "moves": ["Ni goes 1.85 Å, from Ni's site to off the sites", "Si goes 1.82 Å, from Si's site to Ni's site"], "saddle, eV": {"r²SCAN": 1.4, "PBEsol": 1.39, "RPBE": 1.37}}], "directions": {"along [010]": {"the hops in one period of r²SCAN's route, each in some orientation and sense": [5, 2, 4], "limiting hop": {"r²SCAN": 5, "PBEsol": 5, "RPBE": 5}, "migration barrier, eV": {"r²SCAN": 0.97, "PBEsol": 0.92, "RPBE": 0.93, "spread": "0.05 eV, or 5% of their mean size"}, "each method's limiting saddle over the plain Si vacancy on (001), eV": {"r²SCAN": 0.82, "PBEsol": 0.88, "RPBE": 0.75}, "rates": {"r²SCAN unstable mode, i THz": 2.0, "r²SCAN Vineyard prefactor from form 1, in the fixed cell, THz": 120.0, "log10 of the passages over one such saddle each way, per second, over the number of defects in the lowest form": {"100 °C": {"r²SCAN": 1.0, "PBEsol": 1.7, "RPBE": 1.5, "spread": 0.7}, "300 °C": {"r²SCAN": 5.6, "PBEsol": 6.0, "RPBE": 5.9, "spread": 0.4}, "400 °C": {"r²SCAN": 6.9, "PBEsol": 7.2, "RPBE": 7.1, "spread": 0.3}}}, "log10 of the defect's own diffusion coefficient at 300 °C, in cm²/s": {"r²SCAN": -9.8, "PBEsol": -9.7, "RPBE": -9.5}, "limiting saddle, in r²SCAN": {"moving atoms": [{"element": "Si", "off the straight line": 0.07, "neighbours": {"Ni": "1 at 2.22, 1 at 2.24, 1 at 2.27, 1 at 2.36"}, "Bader charge": 0.44}, {"element": "Si", "off the straight line": 0.42, "neighbours": {"Ni": "1 at 2.25, 1 at 2.28, 1 at 2.44, 1 at 2.46, 1 at 2.51", "Si": "1 at 2.68, 1 at 2.79"}, "Bader charge": 0.38}, {"element": "Ni", "off the straight line": 0.1, "neighbours": {"Si": "1 at 2.36, 1 at 2.38, 2 at 2.44", "Ni": "1 at 2.46, 2 at 2.50, 1 at 2.98"}, "Bader charge": -0.14}], "structure": {"elements, in order": "Si24Ni32Si23Ni48", "positions": [[10.1683, -5.9664, 6.5], [0.9244, 1.0348, 8.1031], [8.3195, -6.3626, 10.0044], [6.4708, -1.0348, 6.5], [4.622, -3.8968, 8.1031], [4.622, -1.431, 10.0044], [6.4708, 3.8968, 6.5], [4.622, 1.0348, 8.1031], [4.622, 3.5006, 10.0044], [13.8659, -1.0348, 6.5], [4.622, 5.9664, 8.1031], [12.0171, -1.431, 10.0044], [10.1683, -1.0348, 6.5], [8.3195, -3.8968, 8.1031], [8.3195, -1.431, 10.0044], [10.1683, 3.8968, 6.5], [8.3195, 1.0348, 8.1031], [8.3195, 3.5006, 10.0044], [2.7732, -1.0348, 6.5], [8.3195, 5.9664, 8.1031], [8.3195, 8.4322, 10.0044], [6.4708, -5.9664, 6.5], [12.0171, 1.0348, 8.1031], [12.0171, 3.5006, 10.0044], [2.7732, 1.6238, 6.8815], [8.3195, -6.5554, 7.7216], [10.1683, -5.1409, 8.7452], [2.7732, 2.2565, 9.3623], [6.4708, -3.3078, 6.8815], [4.622, -1.6238, 7.7216], [6.4708, -0.2093, 8.7452], [6.4708, -2.6751, 9.3623], [6.4708, 1.6238, 6.8815], [4.622, 3.3078, 7.7216], [6.4708, 4.7223, 8.7452], [6.4708, 2.2565, 9.3623], [6.4708, 6.5554, 6.8815], [12.0171, -1.6238, 7.7216], [13.8659, -0.2093, 8.7452], [6.4708, 7.1881, 9.3623], [10.1683, -3.3078, 6.8815], [8.3195, -1.6238, 7.7216], [10.1683, -0.2093, 8.7452], [10.1683, -2.6751, 9.3623], [10.1683, 1.6238, 6.8815], [8.3195, 3.3078, 7.7216], [10.1683, 4.7223, 8.7452], [10.1683, 2.2565, 9.3623], [2.7732, -3.3078, 6.8815], [8.3195, 8.2394, 7.7216], [2.7732, -0.2093, 8.7452], [2.7732, -2.6751, 9.3623], [6.4708, -8.2394, 6.8815], [12.0171, 3.3078, 7.7216], [6.4708, -5.1409, 8.7452], [6.4708, -7.6067, 9.3623], [2.7741, 1.4745, 11.6344], [9.1155, -6.1236, 14.3772], [6.4845, -3.4547, 11.6166], [6.4356, -0.8637, 13.5749], [4.8141, -4.1018, 15.0406], [6.463, 1.4582, 11.624], [6.3561, 4.0512, 13.6379], [4.5099, 1.2696, 14.9107], [6.457, 6.3649, 11.6141], [13.953, -0.9401, 13.6089], [4.5423, 5.8949, 14.9369], [10.1549, -3.5251, 11.6177], [10.2043, -0.8025, 13.5764], [8.3978, -3.6277, 15.0496], [10.1683, 1.4453, 11.6103], [10.2215, 4.0268, 13.5913], [8.3164, 1.0105, 15.0114], [2.7817, -3.5056, 11.6379], [2.741, -0.9965, 13.6041], [8.3091, 5.724, 15.0123], [6.4921, -8.4534, 11.6506], [6.5071, -6.13, 13.3776], [12.0608, 0.9462, 14.9942], [0.9285, 0.8633, 10.3961], [10.1642, -5.8108, 11.2896], [8.2964, -7.1441, 12.2933], [0.9594, 0.1797, 12.8303], [-0.4422, 4.6109, 15.299], [9.9986, -8.133, 13.8726], [4.6218, -4.0683, 10.3773], [6.4636, -0.8214, 11.2436], [4.6185, -2.2371, 12.2464], [4.6937, -4.7028, 12.8109], [6.5096, -3.1077, 13.8974], [4.602, -1.6882, 14.6631], [4.619, 0.8556, 10.393], [6.4653, 4.0827, 11.2606], [4.6424, 2.6902, 12.2804], [4.5718, 0.2421, 12.8914], [6.4458, 1.7889, 13.9211], [4.1465, 3.5789, 14.5655], [4.6138, 5.7819, 10.3654], [13.8672, -0.8642, 11.2514], [12.0083, -2.2219, 12.245], [4.5857, 5.2023, 12.765], [6.444, 6.5937, 13.9134], [12.062, -1.5327, 14.6697], [8.321, -4.0721, 10.378], [10.1731, -0.8303, 11.2419], [8.3268, -2.1841, 12.2577], [8.3239, -4.6263, 12.852], [10.1784, -3.0663, 13.8614], [8.3319, -1.3711, 14.6848], [8.3162, 0.858, 10.3738], [10.1665, 4.0899, 11.2431], [8.3256, 2.7036, 12.2423], [8.3131, 0.2977, 12.815], [10.1977, 1.7504, 13.9059], [8.3038, 3.378, 14.6447], [8.3198, 5.7828, 10.3697], [2.7793, -0.8325, 11.2542], [8.3311, 7.5956, 12.2125], [8.305, 5.15, 12.7997], [2.857, -3.3787, 13.965], [8.3552, 7.9847, 14.6392], [12.0266, 0.8595, 10.3772], [6.4824, -5.7329, 11.1919], [12.0254, 2.6894, 12.2086], [12.0661, 0.2454, 12.8088], [6.6009, -8.3071, 13.9487], [12.1327, 3.3022, 14.6834]]}}}, "across [010]": {"the hops in one period of r²SCAN's route, each in some orientation and sense": [11, 3, 7], "limiting hop": {"r²SCAN": 11, "PBEsol": 11, "RPBE": 11}, "migration barrier, eV": {"r²SCAN": 1.26, "PBEsol": 1.23, "RPBE": 1.12, "spread": "0.14 eV, or 11% of their mean size"}, "each method's limiting saddle over the plain Si vacancy on (001), eV": {"r²SCAN": 1.11, "PBEsol": 1.19, "RPBE": 0.94}, "rates": {"r²SCAN unstable mode, i THz": 2.2, "r²SCAN Vineyard prefactor from form 1, in the fixed cell, THz": 11.0, "log10 of the passages over one such saddle each way, per second, over the number of defects in the lowest form": {"100 °C": {"r²SCAN": -4.0, "PBEsol": -3.6, "RPBE": -2.1, "spread": 1.9}, "300 °C": {"r²SCAN": 2.0, "PBEsol": 2.2, "RPBE": 3.2, "spread": 1.2}, "400 °C": {"r²SCAN": 3.6, "PBEsol": 3.8, "RPBE": 4.6, "spread": 1.0}}}, "log10 of the defect's own diffusion coefficient at 300 °C, in cm²/s": {"r²SCAN": -13.2, "PBEsol": -13.2, "RPBE": -11.9}, "limiting saddle, in r²SCAN": {"moving atoms": [{"element": "Si", "off the straight line": 0.68, "neighbours": {"Ni": "1 at 2.20, 1 at 2.22, 1 at 2.28, 1 at 2.35", "Si": "1 at 2.44"}, "Bader charge": 0.42}, {"element": "Ni", "off the straight line": 0.27, "neighbours": {"Si": "2 at 2.26, 1 at 2.28, 1 at 2.74", "Ni": "4 at 2.47 to 2.49, 1 at 2.55, 1 at 2.59, 1 at 2.66"}, "Bader charge": -0.37}, {"element": "Si", "off the straight line": 0.14, "neighbours": {"Ni": "2 at 2.21, 1 at 2.26, 1 at 2.35, 1 at 2.43", "Si": "1 at 2.71"}, "Bader charge": 0.51}, {"element": "Si", "off the straight line": 0.07, "neighbours": {"Ni": "2 at 2.25, 1 at 2.28, 1 at 2.31, 1 at 2.40", "Si": "1 at 2.71"}, "Bader charge": 0.4}], "structure": {"elements, in order": "Si24Ni32Si23Ni48", "positions": [[10.1683, -5.9664, 6.5], [0.9244, 1.0348, 8.1031], [8.3195, -6.3626, 10.0044], [6.4708, -1.0348, 6.5], [4.622, -3.8968, 8.1031], [4.622, -1.431, 10.0044], [6.4708, 3.8968, 6.5], [4.622, 1.0348, 8.1031], [4.622, 3.5006, 10.0044], [13.8659, -1.0348, 6.5], [4.622, 5.9664, 8.1031], [12.0171, -1.431, 10.0044], [10.1683, -1.0348, 6.5], [8.3195, -3.8968, 8.1031], [8.3195, -1.431, 10.0044], [10.1683, 3.8968, 6.5], [8.3195, 1.0348, 8.1031], [8.3195, 3.5006, 10.0044], [2.7732, -1.0348, 6.5], [8.3195, 5.9664, 8.1031], [8.3195, 8.4322, 10.0044], [6.4708, -5.9664, 6.5], [12.0171, 1.0348, 8.1031], [12.0171, 3.5006, 10.0044], [2.7732, 1.6238, 6.8815], [8.3195, -6.5554, 7.7216], [10.1683, -5.1409, 8.7452], [2.7732, 2.2565, 9.3623], [6.4708, -3.3078, 6.8815], [4.622, -1.6238, 7.7216], [6.4708, -0.2093, 8.7452], [6.4708, -2.6751, 9.3623], [6.4708, 1.6238, 6.8815], [4.622, 3.3078, 7.7216], [6.4708, 4.7223, 8.7452], [6.4708, 2.2565, 9.3623], [6.4708, 6.5554, 6.8815], [12.0171, -1.6238, 7.7216], [13.8659, -0.2093, 8.7452], [6.4708, 7.1881, 9.3623], [10.1683, -3.3078, 6.8815], [8.3195, -1.6238, 7.7216], [10.1683, -0.2093, 8.7452], [10.1683, -2.6751, 9.3623], [10.1683, 1.6238, 6.8815], [8.3195, 3.3078, 7.7216], [10.1683, 4.7223, 8.7452], [10.1683, 2.2565, 9.3623], [2.7732, -3.3078, 6.8815], [8.3195, 8.2394, 7.7216], [2.7732, -0.2093, 8.7452], [2.7732, -2.6751, 9.3623], [6.4708, -8.2394, 6.8815], [12.0171, 3.3078, 7.7216], [6.4708, -5.1409, 8.7452], [6.4708, -7.6067, 9.3623], [2.7473, 1.4272, 11.6933], [10.1958, -6.0358, 13.5327], [6.4721, -3.5058, 11.6205], [6.4566, -0.8996, 13.5965], [4.5811, -3.952, 15.0124], [6.47, 1.4187, 11.5892], [6.4455, 3.854, 13.5665], [4.5126, 0.7879, 15.0131], [6.4676, 6.4764, 11.7102], [14.4838, 0.2696, 14.9786], [5.0946, 6.7039, 14.4381], [10.1751, -3.4816, 11.6398], [10.155, -0.9127, 13.4778], [8.3342, -3.9165, 14.9974], [10.1915, 1.4216, 11.6802], [10.1189, 3.8383, 13.5292], [8.2848, 0.7792, 15.0464], [2.7671, -3.4988, 11.6258], [2.7807, -0.8884, 13.4615], [7.8005, 6.6116, 14.4043], [6.4769, -8.4465, 11.6145], [6.4611, -5.5514, 13.6724], [12.2436, 1.226, 15.0572], [0.9322, 0.8524, 10.3985], [10.1778, -5.7542, 11.2282], [8.3679, -7.1264, 12.2687], [0.7743, 0.2508, 12.8911], [0.9399, 3.6257, 14.706], [9.9863, -8.3043, 14.0038], [4.6257, -4.0787, 10.3769], [6.4705, -0.8546, 11.2424], [4.6192, -2.2368, 12.2297], [4.5215, -4.66, 12.8212], [6.4526, -3.1659, 13.9131], [4.5653, -1.5704, 14.6737], [4.6023, 0.8601, 10.3616], [6.4664, 4.1901, 11.2714], [4.6383, 2.6857, 12.1709], [4.6199, 0.2361, 12.7672], [6.4333, 1.5445, 13.9031], [4.5901, 3.0257, 14.6054], [4.6308, 5.8002, 10.4111], [13.8645, -0.8957, 11.257], [11.9723, -2.2229, 12.2931], [4.6003, 5.1181, 12.93], [6.4899, 8.3246, 13.727], [11.7827, -1.0419, 14.9173], [8.3196, -4.0721, 10.3723], [10.1735, -0.8329, 11.2098], [8.3167, -2.2193, 12.2394], [8.4049, -4.6329, 12.7996], [10.2279, -3.1509, 13.9604], [8.3357, -1.5626, 14.6817], [8.3369, 0.8533, 10.3635], [10.1604, 4.0939, 11.2261], [8.307, 2.6724, 12.1697], [8.3194, 0.2465, 12.7958], [10.2481, 1.5487, 14.0333], [8.2944, 3.0237, 14.5918], [8.3054, 5.7982, 10.4063], [2.7704, -0.8292, 11.2031], [8.3722, 7.6234, 12.2752], [8.3154, 5.0876, 12.8963], [2.7095, -3.1821, 13.9343], [8.6441, 8.5803, 14.9451], [12.0122, 0.8556, 10.3906], [6.4728, -5.7939, 11.299], [11.9802, 2.7181, 12.2588], [12.1448, 0.2833, 12.8638], [6.5307, -7.8004, 13.7976], [11.994, 3.4983, 14.6951]]}}}}, "in a cell of 96 sites, which isn't used": {"effective formation energy, eV": {"r²SCAN": 0.09, "PBEsol": 0.16, "RPBE": 0.0}, "migration barrier, eV": {"along [010]": {"r²SCAN": 1.16, "PBEsol": 1.34, "RPBE": 1.01}, "across [010]": {"r²SCAN": 1.6, "PBEsol": 1.61, "RPBE": 1.37}}}, "for reference, copper's vacancy on (111), calculated alike": {"migration barrier, eV": {"r²SCAN": 0.74, "PBEsol": 0.75, "RPBE": 0.63}, "activation energy, with its formation, eV": {"r²SCAN": 1.61, "PBEsol": 1.68, "RPBE": 1.35}}, "doubts": ["In r²SCAN the Si vacancy on (001) forms for under 0.15 eV, so in equilibrium this face wouldn't stay as it was cut.", "Some of these results are doubtful; see the notes after them."], "notes_on_the_results": {"doubts": ["On the potential it also had a lower form that was too wide, deep or tangled to be followed.", "From r²SCAN with 96 sites to r²SCAN with the 128 that are used, its effective formation energy goes from 0.09 to -0.09 eV, its barrier along [010] goes from 1.16 to 0.97 eV and its barrier across [010] goes from 1.60 to 1.26 eV. That may come from the cell, or from a form or route that one search missed.", "In r²SCAN the Ni adatom on (001) forms for under 0.15 eV, so in equilibrium this face wouldn't stay as it was cut."]}, "run_times": ["r²SCAN relaxation of the crystal, and its stresses in each functional, in the DFT code (12 atoms): 153 s on 16 vCPUs (AMD EPYC).", "r²SCAN relaxation of the clean face in the DFT code (16 atoms): 43 s on 16 vCPUs (Intel Xeon).", "r²SCAN relaxation, 3 runs (95 to 96 atoms): 122 to 416 s each on 16 vCPUs (Intel Xeon, Intel Xeon Platinum 8488C).", "r²SCAN single point, with a search for lower electronic states, in the DFT code, 51 runs (95 to 128 atoms): 26 to 51 s each on one H100.", "PBEsol single point, with a search for lower electronic states, in the DFT code (96 atoms): 157 s on 16 vCPUs (AMD EPYC 9R45).", "RPBE single point, with a search for lower electronic states, in the DFT code (96 atoms): 383 s on 16 vCPUs (AMD EPYC 9755).", "r²SCAN vibrations in the DFT code (96 atoms): 1,898 s on 16 vCPUs (AMD EPYC).", "search for forms and paths on a learned potential, 2 runs (95 to 127 atoms): 1,412 to 3,123 s each on 16 vCPUs (AMD EPYC).", "r²SCAN single points on proposed structures in the DFT code, 15 runs (95 to 127 atoms): 17 to 30 s each on one H100.", "r²SCAN relaxation, 32 runs (95 to 128 atoms): 9 to 26 s each on one H100.", "r²SCAN climbing-image elastic band in the DFT code, 9 runs (95 atoms): 691 to 2,589 s each on 16 vCPUs (AMD EPYC, AMD EPYC 9R45, Intel Xeon, Intel Xeon 6975P-C).", "r²SCAN climbing-image elastic band in the DFT code, 29 runs (95 to 127 atoms): 29 to 73 s each on one H100.", "PBEsol single point, with a search for lower electronic states, in the DFT code, 50 runs (95 to 128 atoms): 15 to 32 s each on one H100.", "RPBE single point, with a search for lower electronic states, in the DFT code, 50 runs (95 to 128 atoms): 15 to 41 s each on one H100.", "r²SCAN vibrations, for some of the atoms, in the DFT code, 36 runs (95 to 127 atoms): 141 to 209 s each on one H100.", "r²SCAN vibrations in the DFT code (128 atoms): 88 s on one H100.", "search for forms and paths on a learned potential (127 atoms): 1,430 s on 32 vCPUs (Intel Xeon)."]}